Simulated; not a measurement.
{"formula": "Ac2Fe2Ge2C", "space_group": "C2/m", "property": "relaxed structure and formation energy", "method": {"name": "r²SCAN", "program": "dft", "known_error": "On magnetic metals in our tests, it missed measured formation enthalpies by 0.08 eV per atom and volumes by 2% on average."}, "notes": ["A learned potential took the relaxation's first steps, and DFT finished it. No distortion of lower symmetry was looked for, except any that an order of spins or orbitals brings, so the crystal may be unstable against one.", "The values with spin–orbit coupling rest on a further run, with no atom moved and the spins started along c. All the others leave it out.", "The hull is built from a list of measured and predicted phases of these elements, in the same method. Most of those were relaxed by a learned potential and then loosely by DFT, which in a few left the potential's cell as it was.", "In our tests the cohesive energies of 22 transition metals missed by 0.4 eV per atom on average, and a compound carries its elements' errors in proportion.", "Our list of phases has no other structure of this formula, so none was compared.", "r²SCAN puts the magnetic metals Cr, Fe and Co too low in energy beside many of their compounds, so one that has been made can seem unstable, most of all where that element is among its competing phases. In our tests, the formation energies of CoSb, Co₂P, Zr₂Co, HfCo₂, FeGe, FeSi and Cr₃Si lay about 0.1 to 0.2 eV per atom above measured ones, but those of Pt's alloys with Cr or Fe (CrPt₃, FePt, FePt₃ and Fe₃Pt) lay about as far below.", "Actinium has no stable isotope, so this crystal is radioactive.", "r²SCAN can give a metal moments that are too large, or that the real one lacks, and can choose the wrong order."], "caution": "Some of these results are doubtful; see the notes after them.", "values": {"formation_energy_eV_per_atom": -0.445, "energy_above_hull_meV_per_atom": 34, "cohesive_energy_eV_per_atom": 4.98, "band_gap_eV": 0.0, "states_at_fermi_level_per_eV_per_atom": 0.12, "unenhanced_sommerfeld_coefficient_mJ_per_K2_per_mol_of_atoms": 0.28, "density_g_per_cm3": 8.23, "volume_Å3_per_atom": 20.83, "magnetic_order": "antiferromagnetic", "kind_of_order_is_decided_in_this_method": true, "net_moment_μB_per_formula_unit": 0.0, "formation_energy_with_spin_orbit_eV_per_atom": -0.445, "band_gap_with_spin_orbit_eV": 0.0, "states_at_fermi_level_with_spin_orbit_per_eV_per_atom": 0.12, "dimensions_of_bonding": 3, "is_polar": false, "nearest_neighbours_Å": {"Fe–C": 1.83, "Fe–Ge": 2.43, "Ac–C": 2.85}, "neighbours": {"Ac": "2 C at 2.85 Å (96° apart), 6 Fe at 3.25 to 3.65 Å, 6 Ge at 3.26 to 3.64 Å and 2 Ac at 3.81 and 3.92 Å", "Fe": "1 C at 1.83 Å, 3 Ge (2 at 2.43 and 1 at 2.49 Å), 6 Ac at 3.25 to 3.65 Å and 3 Fe (2 at 3.29 and 1 at 3.66 Å)", "Ge": "3 Fe (2 at 2.43 and 1 at 2.49 Å) and 5 Ac (1 at 3.26, 2 at 3.37 and 2 at 3.47 Å) [1 more Ac at 3.64 Å]", "C": "2 Fe at 1.83 Å (180° apart) and 4 Ac at 2.85 Å [CFe₂Ac₄ octahedron, angles 84 to 96°]"}, "shortest_distances_of_other_pairs_Å": {"Ge–Ge": 3.66}, "lowest_mixture_of_other_formulas": [{"formula": "Ac4Ge3", "space_group": "I-43d", "share_of_atoms": 0.364, "formation_energy_eV_per_atom": -0.871, "structure_is_by_analogy": true}, {"formula": "Fe", "share_of_atoms": 0.286}, {"formula": "Ac3Ge5", "space_group": "Fdd2", "share_of_atoms": 0.208, "formation_energy_eV_per_atom": -0.778, "structure_is_by_analogy": true}, {"formula": "C", "share_of_atoms": 0.143}], "energy_above_that_mixture_meV_per_atom": 34}, "structure": {"cell": {"a": 11.694, "b": 4.233, "c": 7.466, "beta": 127.91}, "sites": [["Ac", "4i", 0.4467, 0, 0.7025], ["Fe", "4i", 0.1834, 0, 0.0834], ["Ge", "4i", 0.191, 0, 0.7569], ["C", "2a", 0, 0, 0]], "relaxed_in": "r²SCAN", "before_relaxation": {"source": "a calculated one from the Alexandria database", "space_group": "C2/m", "cell": {"a": 11.367, "b": 4.165, "c": 7.418, "beta": 127.09}, "sites": [["Ac", "4i", 0.4463, 0, 0.7004], ["Fe", "4i", 0.182, 0, 0.0725], ["Ge", "4i", 0.1926, 0, 0.7593], ["C", "2a", 0, 0, 0]]}}, "notes_on_the_results": {"notes": ["The states at the Fermi level are averaged over about 0.1 eV. Its bands overlap so little that this average may be what gives it most of them, so they and the Sommerfeld coefficient are only rough.", "The formation energy is relative to fcc Ac, ferromagnetic bcc Fe, diamond Ge and graphite.", "In its magnetic order, a distortion strains the crystal by up to 0.5% and shifts atoms by up to 0.04 Å, which is averaged out in the structure that is given.", "It has no gap, as the valence and conduction bands overlap, by at least 0.15 eV.", "With spin–orbit coupling it has no gap, as the valence and conduction bands overlap by at least 0.15 eV. Without it there is none, as they overlap by at least 0.15 eV. The two overlaps come from different k-points, so a change in them needn't all be the coupling's."]}, "run_times": {"relaxation_and_ground_state": ["The learned potential PET-OMat, first guess at the structure, which DFT may not use (7 atoms): 9 s on 4 vCPUs (AMD EPYC).", "r²SCAN single point, 3 runs (7 atoms): from 32 s (360 k-points, light settings) to 67 s (72 k-points, spin-polarised) on 4 vCPUs (Intel Xeon), summing to 2.5 min.", "r²SCAN single point, 37 runs (spin-polarised): from 20 s (14 atoms, 144 k-points, light settings) to 5.3 min (28 atoms, 160 k-points) on 16 vCPUs, summing to 45 min.", "r²SCAN relaxation, 10 runs (spin-polarised): from 4.2 min (7 atoms, 288 k-points, 10 steps) to 16 min (28 atoms, 72 k-points, 10 steps) on 16 vCPUs (Intel Xeon), summing to 79 min.", "r²SCAN single point with band energies, 3 runs (14 atoms, 384 k-points, spin-polarised): from 71 s (bands at 53 k-points) to 6.5 min (bands at 480 k-points) on 16 vCPUs, summing to 10 min.", "r²SCAN single point with density of states (14 atoms, 75 k-points, 600-point k-mesh for the density of states, spin-polarised): 74 s on 16 vCPUs (Intel Xeon).", "r²SCAN+SOC single point with density of states (14 atoms, 75 k-points, 600-point k-mesh for the density of states): 24 min on 16 vCPUs (Intel Xeon).", "r²SCAN+SOC single point with band energies (14 atoms, 75 k-points, bands at 16 k-points): 3.2 min on 16 vCPUs (AMD EPYC).", "Together these used 43 vCPU-hours."]}}